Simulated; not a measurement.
{"formula": "MgInNpCl6", "space_group": "P-31c", "property": "refractive index and optical absorption", "method": {"name": "r²SCAN+rVV10 by independent particles, moved to HSE06's gap, without excitons, local fields, phonons or spin–orbit coupling", "program": "dft", "known_error": "We have no test on magnets, and in our tests on 54 other crystals with direct gaps over 1.2 eV, it missed the refractive index measured below the gap by 3% on average."}, "notes": ["In a magnet one shift for all transitions is crude, and those within an ion's own shell, which colour many such crystals, are missing. With Np, spin–orbit coupling could lower the edge by anything from almost nothing to about 1.2 eV, and no value from this spectrum is corrected for that. If p, d or f levels of Np form a band edge, spin–orbit coupling mixes them, which can brighten a weak or forbidden transition, though not one that parity forbids, and can shrink the spread between polarisations. r²SCAN+rVV10 misplaces the f levels of Np, so the transitions from or to them are unreliable.", "Spin–orbit coupling, which is left out, splits a partly filled f shell, and may change the gap and this spectrum markedly.", "The onsets share the error of HSE06's gap. We have no test on such magnets, and in our tests on four magnetic dioxides of actinides HSE06 missed the measured gap by 0.3 eV on average.", "Coordinates of k are in the reciprocal axes of the conventional cell.", "The remaining notes are on the crystal's structure and ground state.", "A partly filled 5f shell has several states in r²SCAN, and a calculation can end in one that is up to 0.1 eV per atom above the lowest, with another gap and another ranking of the magnetic orders.", "The ground state's moments on neptunium are the spins alone, without the orbital moments that spin–orbit coupling brings. The real moments on neptunium, and their order, may be quite different, or they may vanish.", "r²SCAN puts the filled 5f levels of neptunium too high and the empty ones too low, so the real gap may be much wider than r²SCAN's, as it was by 1.5 to 2 eV in our tests of three dioxides.", "With spin–orbit coupling a gap in r²SCAN+rVV10 is usually too narrow, so it needn't be nearer the real one than the gap without.", "r²SCAN+rVV10 can choose the wrong magnetic order, or give one to a crystal that really has none."], "caution": "The crystal's structure or ground state is in some doubt; see the notes after the results.", "structure": {"cell": {"a": 6.933, "c": 12.908}, "sites": [["Mg", "2c", "1/3", "2/3", 0.25], ["In", "2b", 0, 0, 0], ["Np", "2d", "2/3", "1/3", 0.25], ["Cl", "12i", 0.0264, 0.3853, 0.1373]], "relaxed_in": "r²SCAN+rVV10", "starting_structure": "a calculated one from the Alexandria database"}, "values": {"refractive_index_at_long_wavelengths": 1.76, "electronic_permittivity": 3.1, "refractive_index_at_589_nm": 1.79, "refractive_index_at_589_nm_by_polarisation": {"across c": 1.8, "along c": 1.77}, "birefringence_at_long_wavelengths": 0.032, "birefringence_at_589_nm": 0.035, "abbe_number": 33, "onset_of_direct_absorption_at_1_per_μm_eV": 4.86, "onset_above_band_gap_eV": 1.03, "onset_of_direct_absorption_at_10_per_μm_eV": 4.99, "direct_absorption_at_589_nm_per_μm": 0, "efficiency_of_an_ideal_solar_cell_0.5_μm_thick_by_direct_absorption_percent": 0.0}, "ground_state": {"method": "r²SCAN+rVV10", "program": "dft", "energy_above_hull_meV_per_atom": 89, "magnetic_order": "ferromagnetic", "kind_of_order_is_decided_in_this_method": false}, "notes_on_the_results": {"notes": ["Every transition is moved up by 1.87 eV, which makes the least direct gap 3.85 eV, as in HSE06. The band gap in HSE06 is 3.83 eV, and without phonons nothing is absorbed between the two.", "The transition across r²SCAN+rVV10's least direct gap, at a point near k = (0.13, 0.13, 0.02), is forbidden or nearly so: its Kane energy 2|p|²/m is under 0.01 eV. The first transition at that point whose mean Kane energy is 1 eV or more lies 2.47 eV higher.", "Direct absorption that is under 1 per μm, but can still matter in a thick piece, begins at the least direct gap of 3.85 eV.", "Some polarisation reaches 1 per μm at 4.83 eV, and at 4.95 eV all of them do, a spread of 0.12 eV. By axis, it is first reached at 4.83 eV across c and 4.95 eV along c.", "Up to 11 eV, the mean ε₂, smoothed by 0.1 eV, has peaks of 1.4 at 5.2 eV, 3.4 at 6.6 eV and 4.2 at 8.8 eV.", "The remaining notes are on the crystal's structure and ground state.", "The magnetic order is undecided, since the lowest states are too close to rank with confidence."]}, "run_times": {"this_property": ["HSE06 single point with band energies (18 atoms, 18 k-points, bands at 5 k-points, spin-polarised): 5.6 min on 16 vCPUs (Intel Xeon).", "HSE06 single point with band energies (18 atoms, 18 k-points, bands at 5 k-points, spin-polarised): 3.4 min on 32 vCPUs (Intel Xeon).", "PBEsol+U single point, 2 runs (18 atoms, 12 k-points, spin-polarised): 30 to 94 s each on 4 vCPUs (Intel Xeon).", "PBEsol+U search for the lowest filling of the orbitals (18 atoms, 12 k-points, spin-polarised, light settings): 89 s on 4 vCPUs (Intel Xeon).", "r²SCAN+rVV10 single point with independent-particle optics, 2 runs (18 atoms, 75 k-points, spin-polarised): 79 s (1 k-point for the optics, 58 empty bands) and 7.2 min (119 empty bands, k·p interpolation between the k-points) on 16 vCPUs (Intel Xeon).", "Together these used 5.8 vCPU-hours."]}}